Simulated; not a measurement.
{"formula": "Ca3NiMnO6", "space_group": "R-3c", "property": "phonon spectrum", "method": {"name": "harmonic phonons by finite displacements in r²SCAN+U", "program": "The DFT code for the forces and phonopy 4.13 for the interpolation, with our own scripts for the force constants and sums", "known_error": "In our tests of r²SCAN on magnetic insulators, mostly with a U, the highest optical frequency at Γ, without any longitudinal shift, was typically 1% from the measured one and at worst 35% (17 crystals), and the entropy, which lacks the spins' part, up to 22% too low (4)."}, "notes": ["The force constants are from frozen waves at 4 distinct wavevectors, on a superlattice that is at least 12 Å across.", "The LO–TO splitting is from Born charges and ε∞ found by perturbation theory with PBEsol+U, on the crystal as relaxed in PBEsol+U, with a U of 3.9 eV on Mn and 6.2 eV on Ni, so the longitudinal modes and the highest frequency are less sure than the rest.", "The sums over the modes are given whether or not the crystal survives to each temperature, and leave out anharmonicity, thermal expansion and the spins' part.", "The forces are those of its calculated ferrimagnetic order at 0 K.", "An instability between the calculated wavevectors could be missed, as could a weak one to a uniform strain.", "The Debye temperature is that of a Debye spectrum with the same mean frequency, and can lie far from the usual one, which rests on the sound waves.", "The dispersion's lines are in the reciprocal axes of the conventional cell, and run from Γ up to the wave that doubles the primitive cell. A point with * is interpolated, which is least sure for the lowest branches, and can make a real mode imaginary. At ζ = 0 the longitudinal modes have their shift for that direction.", "Wavevectors q are in the reciprocal axes of the conventional cell.", "The remaining notes are on the crystal's structure and ground state.", "In our tests on oxides, the gap in r²SCAN with a U missed measured ones by 0.5 eV on average, and was about as often too wide as too narrow.", "r²SCAN+U can choose the wrong magnetic order, or give one to a crystal that really has none."], "caution": "The crystal's structure or ground state is in some doubt; see the notes after the results.", "values": {"has_imaginary_modes": false, "highest_frequency_cm-1": 675, "optical_frequencies_at_gamma_cm-1": [133, 133, 156, 168, 168, 171, 172, 172, 172, 194, 194, 194, 207, 207, 217, 218, 231, 231, 234, 246, 246, 252, 252, 257, 257, 259, 281, 281, 282, 291, 293, 296, 296, 305, 330, 330, 333, 374, 374, 405, 410, 410, 422, 422, 429, 441, 441, 454, 454, 501, 508, 508, 527, 529, 543, 543, 572, 572, 574, 578, 578, 661, 670], "frequencies_at_zone_boundary_cm-1": {"q = (1/2, 0, 1/2)": [95, 95, 116, 116, 150, 150, 163, 163, 169, 169, 175, 175, 187, 187, 195, 195, 211, 211, 220, 220, 230, 230, 234, 234, 244, 244, 256, 256, 263, 263, 284, 284, 290, 290, 315, 315, 339, 339, 348, 348, 362, 362, 413, 413, 417, 417, 432, 432, 448, 448, 457, 457, 504, 504, 525, 525, 539, 539, 560, 560, 572, 572, 647, 647, 667, 667], "q = (0, 1/2, 1)": [106, 120, 122, 131, 143, 144, 145, 151, 155, 161, 171, 183, 184, 197, 205, 211, 213, 215, 226, 226, 228, 230, 233, 233, 251, 254, 255, 263, 267, 271, 281, 287, 288, 291, 296, 308, 312, 321, 334, 345, 365, 378, 393, 407, 423, 423, 436, 441, 446, 453, 454, 455, 508, 508, 510, 519, 530, 530, 577, 578, 579, 579, 650, 655, 659, 675], "q = (0, 0, 3/2)": [129, 129, 143, 143, 143, 143, 162, 162, 162, 162, 171, 171, 195, 195, 195, 195, 214, 214, 214, 214, 217, 217, 247, 247, 251, 251, 251, 251, 269, 269, 269, 269, 289, 289, 309, 309, 339, 339, 357, 357, 357, 357, 405, 405, 405, 405, 425, 425, 451, 451, 451, 451, 508, 508, 515, 515, 515, 515, 617, 617, 618, 618, 618, 618, 667, 667]}, "dispersion_cm-1": {"(ζ, 0, 0)": {"ζ = 0": [0, 0, 0, 133, 133, 156, 168, 168, 171, 172, 172, 175, 194, 194, 194, 207, 207, 217, 218, 231, 231, 234, 246, 252, 252, 257, 257, 258, 259, 281, 282, 291, 293, 296, 296, 305, 330, 330, 333, 360, 374, 375, 405, 410, 410, 422, 426, 429, 441, 441, 454, 476, 501, 508, 527, 529, 534, 543, 543, 572, 574, 578, 578, 661, 663, 670], "ζ = 3/4*": [107, 114, 125, 127, 136, 145, 145, 153, 164, 166, 172, 178, 187, 191, 206, 208, 220, 220, 222, 223, 226, 234, 237, 239, 243, 247, 249, 260, 267, 272, 279, 281, 288, 289, 308, 312, 317, 334, 338, 344, 370, 371, 401, 406, 417, 421, 437, 438, 442, 450, 454, 455, 505, 507, 508, 516, 524, 529, 571, 576, 592, 603, 645, 648, 660, 673], "ζ = 3/2": [106, 120, 122, 131, 143, 144, 145, 151, 155, 161, 171, 183, 184, 197, 205, 211, 213, 215, 226, 226, 228, 230, 233, 233, 251, 254, 255, 263, 267, 271, 281, 287, 288, 291, 296, 308, 312, 321, 334, 345, 365, 378, 393, 407, 423, 423, 436, 441, 446, 453, 454, 455, 508, 508, 510, 519, 530, 530, 577, 578, 579, 579, 650, 655, 659, 675]}, "(ζ, ζ, 0)": {"ζ = 0": [0, 0, 0, 133, 133, 156, 168, 168, 171, 172, 172, 175, 194, 194, 194, 207, 207, 217, 218, 231, 231, 234, 246, 252, 252, 257, 257, 258, 259, 281, 282, 291, 293, 296, 296, 305, 330, 330, 333, 360, 374, 375, 405, 410, 410, 422, 426, 429, 441, 441, 454, 476, 501, 508, 527, 529, 534, 543, 543, 572, 574, 578, 578, 661, 663, 670], "ζ = 1/3*": [87, 95, 128, 135, 140, 143, 154, 156, 163, 169, 174, 183, 185, 197, 199, 205, 212, 216, 218, 226, 227, 235, 239, 241, 246, 248, 251, 260, 260, 266, 279, 284, 292, 297, 304, 314, 318, 331, 332, 345, 367, 376, 396, 411, 419, 422, 434, 439, 439, 452, 454, 462, 507, 509, 512, 521, 529, 533, 563, 573, 574, 588, 637, 658, 660, 674], "ζ = 1/2": [106, 120, 122, 131, 143, 144, 145, 151, 155, 161, 171, 183, 184, 197, 205, 211, 213, 215, 226, 226, 228, 230, 233, 233, 251, 254, 255, 263, 267, 271, 281, 287, 288, 291, 296, 308, 312, 321, 334, 345, 365, 378, 393, 407, 423, 423, 436, 441, 446, 453, 454, 455, 508, 508, 510, 519, 530, 530, 577, 578, 579, 579, 650, 655, 659, 675]}, "(0, 0, ζ)": {"ζ = 0": [0, 0, 0, 133, 133, 156, 168, 168, 171, 172, 172, 172, 194, 194, 194, 207, 207, 217, 218, 231, 231, 234, 246, 246, 252, 252, 257, 257, 259, 281, 281, 288, 293, 296, 296, 305, 330, 330, 333, 374, 374, 379, 405, 410, 410, 422, 422, 441, 441, 451, 454, 454, 501, 508, 508, 529, 543, 543, 572, 572, 574, 578, 578, 661, 662, 670], "ζ = 3/4*": [94, 94, 128, 128, 132, 139, 155, 155, 165, 165, 168, 187, 187, 190, 192, 200, 200, 217, 223, 227, 227, 230, 240, 240, 247, 247, 260, 261, 261, 280, 280, 290, 290, 291, 305, 307, 332, 339, 339, 354, 360, 360, 414, 414, 417, 417, 434, 443, 443, 448, 452, 452, 505, 505, 505, 511, 533, 533, 571, 572, 572, 622, 622, 657, 662, 671], "ζ = 3/2": [129, 129, 143, 143, 143, 143, 162, 162, 162, 162, 171, 171, 195, 195, 195, 195, 214, 214, 214, 214, 217, 217, 247, 247, 251, 251, 251, 251, 269, 269, 269, 269, 289, 289, 309, 309, 339, 339, 357, 357, 357, 357, 405, 405, 405, 405, 425, 425, 451, 451, 451, 451, 508, 508, 515, 515, 515, 515, 617, 617, 618, 618, 618, 618, 667, 667]}}, "density_of_states": {"bin_width_cm-1": 40, "percent_of_modes": [0, 1, 3, 8, 11, 13, 11, 8, 6, 3, 8, 6, 5, 5, 5, 2, 5]}, "mean_frequency_cm-1": 334, "mean_frequency_by_element_cm-1": {"Ca": 226, "Ni": 185, "Mn": 358, "O": 409}, "debye_temperature_of_the_mean_frequency_K": 641, "widest_gap_cm-1": 22, "branch_groups": [{"branches": 42, "range_cm-1": [0, 379], "kinetic_energy_percent": {"Ca": 42, "O": 37, "Ni": 14}}, {"branches": 10, "range_cm-1": [393, 476], "kinetic_energy_percent": {"O": 83, "Mn": 14}}, {"branches": 14, "range_cm-1": [498, 675], "kinetic_energy_percent": {"O": 87, "Mn": 11}}], "zero_point_energy_meV_per_atom": 62.2, "vibrational_free_energy_meV_per_atom": {"50 K": 62, "100 K": 61, "200 K": 53, "298 K": 37, "600 K": -48, "1000 K": -217}, "vibrational_entropy_J_per_K_mol_atoms": {"50 K": 0.6, "100 K": 3.6, "200 K": 11.7, "298 K": 18.9, "600 K": 34.2, "1000 K": 46.5}, "isochoric_heat_capacity_J_per_K_mol_atoms": {"50 K": 1.9, "100 K": 7.6, "200 K": 15.9, "298 K": 19.8, "600 K": 23.4, "1000 K": 24.4}, "isochoric_specific_heat_at_298_K_J_per_g_K": 0.66, "mean_on_site_force_constant_N_per_m": {"Ca": 133, "Ni": 140, "Mn": 503, "O": 178}, "rms_displacement_along_one_axis_at_298_K_Å": {"Ca": 0.074, "Ni": 0.075, "Mn": 0.055, "O": 0.077}, "rms_displacement_along_one_axis_at_0_K_Å": {"Ca": 0.046, "Ni": 0.042, "Mn": 0.034, "O": 0.056}, "rms_displacement_by_axis_at_298_K_Å": {"Ca": {"c": 0.074, "perpendicular to c": 0.074}, "Ni": {"c": 0.063, "perpendicular to c": 0.081}, "Mn": {"c": 0.054, "perpendicular to c": 0.056}, "O": {"c": 0.074, "perpendicular to c": 0.079}}}, "structure": {"cell": {"a": 9.104, "c": 10.544}, "sites": [["Ca", "18e", 0.362, 0, 0.25], ["Ni", "6a", 0, 0, 0.25], ["Mn", "6b", 0, 0, 0], ["O", "36f", 0.0302, 0.1799, 0.3916]], "relaxed_in": "r²SCAN+U (U = 2.4 eV on Ni and 1.7 eV on Mn)", "starting_structure": "a calculated one from the Materials Project"}, "ground_state": {"method": "r²SCAN+U", "program": "dft", "energy_above_hull_meV_per_atom": 2, "magnetic_order": "ferrimagnetic", "kind_of_order_is_decided_in_this_method": false}, "notes_on_the_results": {"notes": ["The optical frequencies at Γ are without the shift of the longitudinal modes, which takes none above the highest.", "The zone's boundary is listed only where a wave doubles the cell. The softest mode there has 33% of its kinetic energy on Ni, 31% on Ca and 26% on O, and moves the atoms mostly perpendicular to c. Ni moves furthest.", "The remaining notes are on the crystal's structure and ground state.", "The magnetic order is undecided, since the lowest states are too close to rank with confidence.", "The gap depends on the order: in r²SCAN+U and on the same k-points, another state, with opposed spins and no net moment, has a gap that is 0.09 eV wider."]}, "run_times": {"this_property": ["r²SCAN+U single point, 58 runs (spin-polarised): from 10 s to 3.8 min (both of those: 22 atoms, 128 k-points) on 16 vCPUs (AMD EPYC), summing to 1.7 h.", "PBEsol+U single point, 2 runs (22 atoms, spin-polarised): 17 s (54 k-points) and 33 s (160 k-points) on 4 vCPUs (AMD EPYC).", "PBEsol+U relaxation (22 atoms, 54 k-points, spin-polarised, 6 steps): 7 s on 16 vCPUs (AMD EPYC).", "PBEsol+U single point with band energies, 3 runs (22 atoms, 160 k-points, spin-polarised): from 13 s (bands at 24 k-points) to 17 s (bands at 35 k-points) on 16 vCPUs (AMD EPYC), summing to 46 s.", "PBEsol+U DFPT permittivity and Born charges with their ground state (22 atoms, 54 k-points, 96-point k-mesh for the field's response in a reduced basis, spin-polarised): 3.3 min on 16 vCPUs (AMD EPYC).", "phonopy, phonon spectrum and thermal properties from given force constants (22 atoms): 8 s on 4 vCPUs (Intel Xeon).", "phonopy, phonon density of states from given force constants (22 atoms): 3 s on 4 vCPUs (Intel Xeon).", "phonopy, phonon dispersion from given force constants (22 atoms): 2 s on 4 vCPUs (Intel Xeon).", "Together these used 28 vCPU-hours."]}}